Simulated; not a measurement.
{"formula": "TlCrO3", "space_group": "Pnma", "property": "refractive index and optical absorption", "method": {"name": "r²SCAN+U by independent particles, moved to HSE06's gap, without excitons, local fields, phonons or spin–orbit coupling", "program": "dft", "known_error": "We have no test on magnets, and in our tests on 54 other crystals with direct gaps over 1.2 eV, it missed the refractive index measured below the gap by 3% on average."}, "notes": ["HSE06 can hold up moments and open a false gap in a compound that is really a metal, as many with one d electron or a mixed valence are.", "The onsets share the error of HSE06's gap. In our tests on 44 magnetic insulators of 3d metals, HSE06 missed the measured gap, mostly an edge of absorption, by 0.7 eV on average, and was usually too wide.", "The remaining notes are on the crystal's structure and ground state.", "In our tests on oxides, the gap in r²SCAN with a U missed measured ones by 0.5 eV on average, and was about as often too wide as too narrow.", "r²SCAN+U can choose the wrong magnetic order, or give one to a crystal that really has none."], "caution": "Some of these results are doubtful; see the notes after them.", "values": {"refractive_index_at_long_wavelengths": 2.52, "electronic_permittivity": 6.33, "refractive_index_at_589_nm": 2.77, "refractive_index_at_589_nm_by_polarisation": {"along a": 2.74, "along b": 2.79, "along c": 2.78}, "birefringence_at_long_wavelengths": 0.041, "birefringence_at_589_nm": 0.052, "abbe_number": null, "onset_of_direct_absorption_at_1_per_μm_eV": 2.09, "onset_above_band_gap_eV": 0.69, "onset_of_direct_absorption_at_10_per_μm_eV": 2.94, "direct_absorption_at_589_nm_per_μm": 1.1, "efficiency_of_an_ideal_solar_cell_0.5_μm_thick_by_direct_absorption_percent": 14.7}, "structure": {"cell": {"a": 5.43, "b": 7.675, "c": 5.323}, "sites": [["Tl", "4c", 0.0477, 0.25, 0.4853], ["Cr", "4a", 0, 0, 0], ["O", "4c", 0.4525, 0.25, 0.6068], ["O", "8d", 0.2014, 0.5571, 0.699]], "relaxed_in": "r²SCAN+U (U = 1 eV on Cr)", "starting_structure": "a calculated one from the Materials Project"}, "ground_state": {"method": "r²SCAN+U", "program": "dft", "energy_above_hull_meV_per_atom": 50, "magnetic_order": "antiferromagnetic"}, "notes_on_the_results": {"notes": ["Every transition is moved up by 0.96 eV, which makes the least direct gap 1.69 eV, as in HSE06. The band gap in HSE06 is 1.40 eV, and without phonons nothing is absorbed between the two.", "The transition across r²SCAN+U's least direct gap, at Γ, is forbidden or nearly so: its Kane energy 2|p|²/m is under 0.01 eV. The first transition at that point whose mean Kane energy is 1 eV or more lies 1.09 eV higher.", "Direct absorption that is under 1 per μm, but can still matter in a thick piece, begins at the least direct gap of 1.69 eV.", "Some polarisation reaches 1 per μm at 2.00 eV, and at 2.25 eV all of them do, a spread of 0.25 eV. By axis, it is first reached at 2.25 eV along a, 2.00 eV along b and 2.20 eV along c.", "Up to 9 eV, the mean ε₂, smoothed, has peaks of 5.2 at 3.9 eV, 6.3 at 5.9 eV and 6.7 at 6.9 eV.", "Light of 589 nm lies above the direct gap, so the index there is the real part of a complex one, which we haven't tested and which can change fast with the wavelength. The mean index rises by 0.1820 from 656 to 486 nm, for an Abbe number of 9.7, which doesn't count, since the crystal absorbs at or near those wavelengths.", "Sunlight (AM1.5G) offers 32.8 mA/cm² above the band gap of 1.40 eV, of which a film 500 nm thick on a mirror, with no reflection at its front, absorbs 14.7 by direct transitions. With only the radiative loss of a perfect absorber with that gap, a film's efficiency would be 14.7%. That is as uncertain as the absorption near the edge.", "The shift exceeds the gap that it corrects, so the strength of the absorption near the edge is uncertain. Where that absorption is strong, the index is uncertain too, even at long wavelengths. In a magnet one shift for all transitions is crude, and those within an ion's own shell, which colour many such crystals, are missing. If p, d or f levels of Tl form a band edge, spin–orbit coupling mixes them, which can brighten a weak or forbidden transition, though not one that parity forbids, and can shrink the spread between polarisations."]}, "run_times": {"this_property": ["HSE06 single point with band energies (20 atoms, 32 k-points, bands at 1 k-point, spin-polarised): 52 s on 16 vCPUs (AMD EPYC).", "r²SCAN+U single point with independent-particle optics, 2 runs (20 atoms, 200 k-points, spin-polarised): 45 s (1 k-point for the optics, 45 empty bands) and 16 min (72 empty bands) on 16 vCPUs (AMD EPYC).", "Together these used 4.7 vCPU-hours."]}}